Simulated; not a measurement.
{"formula": "Au6Zn2Ge", "space_group": "C2/m", "property": "optical response and colour of a metal", "method": {"name": "r²SCAN", "program": "dft", "known_error": "In our tests on 21 metals, its reflectance near 633 nm missed the measured one by 4 percentage points in the median, but by 19 to 28 in copper, TiN and AuAl₂, and in an earlier test by 38 in VN."}, "notes": ["The spectrum is that of independent particles, without local fields or spin–orbit coupling. The free electrons' damping isn't calculated, but taken as 0.1 eV. The transitions between bands are smeared by 0.1 eV, and their lifetimes, which would smooth peaks and dips, are left out.", "A reflectance is a flat surface's at normal incidence, and the colour is that of its mirror reflection in daylight. They and ε are means over polarisations. The film is free-standing and has that mean ε, and the sunlight is AM1.5G. The sphere is far smaller than the wavelength, and a value for a range is a mean over photon energy.", "r²SCAN puts the filled d bands of Au too high, so any transitions from them begin too low, in a true metal by some tenths of an eV.", "The lowest plasmon is taken as the first energy at which ε₁ rises through zero with an ε₂ under 2, or under 5 if that zero is sharp."], "values": {"unscreened_plasma_energy_of_free_electrons_eV": 6.45, "least_unscreened_plasma_energy_over_polarisations_eV": 5.94, "polarisation_of_plasmon_and_onset": "in the direction in which the crystal conducts best", "lowest_plasmon_eV": null, "interband_onset_eV": null, "reflectance_percent": {"450 nm": 67, "550 nm": 73, "633 nm": 77, "650 nm": 78}, "permittivity_at_633_nm": {"ε1": -19, "ε2": 15}, "interband_ε2": {"0.5 eV": 111, "0.75 eV": 81, "1 eV": 63, "1.25 eV": 39, "1.5 eV": 25, "2 eV": 14, "3 eV": 8.0, "5 eV": 4.8}, "plasmonic_quality_−ε1/ε2_at_633_nm": 1.3, "colour_CIELAB": {"L*": 88, "a*": 1, "b*": 4, "C*": 4}, "sunlight_absorbed_by_an_opaque_piece_percent": 23, "daylight_through_a_10_nm_film_percent": 25, "width_of_hyperbolic_range_eV": 0.0, "absorption_of_a_small_sphere_in_water_um2_per_um3": {"400 to 700 nm": 16, "700 to 1350 nm": 2.3}, "mean_interband_ε2_from_800_to_2500_nm": 61}, "structure": {"cell": {"a": 9.499, "b": 4.024, "c": 8.213, "beta": 101.28}, "sites": [["Au", "4i", 0.0304, 0, 0.3225], ["Au", "4i", 0.3435, 0, 0.0884], ["Au", "4i", 0.3432, 0, 0.4369], ["Zn", "4i", 0.2885, 0, 0.7529], ["Ge", "2a", 0, 0, 0]], "relaxed_in": "r²SCAN", "starting_structure": "a calculated one from the Alexandria database"}, "ground_state": {"method": "r²SCAN", "program": "dft", "energy_above_hull_meV_per_atom": 90, "magnetic_order": "none"}, "notes_on_the_results": {"notes": ["The free electrons' plasma energy is 6.45 eV (6.9 at 8° from c, 6.4 along b and 5.9 nearly perpendicular to the bc plane). The plasmon is given for light polarised in the direction in which the crystal conducts best. That polarisation's ε₁ first rises through zero at 10.78 eV, but with an ε₂ of 2.2 that is too damped to count as a plasmon. With such a loss a zero counts only if its width is under a fifth of its energy, and this one's width is more than that energy. That polarisation has no plasmon up to 22 eV.", "For light polarised in the direction in which the crystal conducts best, the ε₂ of the transitions between bands is already over 1 at 0.3 eV, the lowest energy that is looked at, so no onset is given.", "At 633 nm, depending on the polarisation, the reflectance runs from 71 to 81%, a contrast of 10 points.", "The absorption of a small sphere of it in water has no strong, clear peak between 0.5 and 5 eV, but rises to 89 μm² per μm³ by 5 eV. The sphere's plasmon needs ε₁ near −3.5 and a small ε₂."]}, "run_times": {"this_property": ["r²SCAN single point with independent-particle optics (9 atoms, 450 k-points, 225-point k-mesh for the optics, 124 bands, k·p interpolation between the k-points): 55 s on 16 vCPUs (AMD EPYC)."]}}